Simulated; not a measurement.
{"property": "XPS core-level shifts at a defect", "host": "rock-salt MgO", "formula": "MgO", "space_group": "Fm-3m", "defect": "a vacancy of O", "symbol": "v_O(0)", "charge": 0, "series": ["Core-level shifts of the host's atoms around native defects in rock-salt MgO"], "method": "Every value is calculated by DFT, and not measured, in the plane-wave PAW program VASP 6.6.1. The cell has 160 sites, on a lattice from r²SCAN in our DFT code, with one mean-value k-point, a cutoff of 410 eV and the PAW files Mg_GW and O. The start is the lowest state of this charge in an earlier search of many sites, shapes and spins, in r²SCAN and HSE06. Its relaxation is in the meta-GGA r²SCAN, as a closed shell. That state's bonds, charges and core levels are used to choose at most three atoms, within 5.5 Å of the defect. On that structure, r²SCAN, the screened hybrid HSE06 and the GGA PBEsol give each one's binding energy as the difference of two total energies (ΔSCF), without and with a whole core hole. Its electron leaves the cell, the valence electrons relax, and the atoms and the other core electrons are held. The hole has no spin, and there is no spin–orbit coupling. Such an energy holds a constant of the PAW file, so only its shift is given, from a reference in the same supercell. Our own code aligns each cell with the perfect one by its far atoms' core levels, and takes out the potential of a charged defect's images, as Kumagai and Oba's point charges (Phys. Rev. B 89, 195205) in the crystal's calculated static permittivity. Bader charges are from critic2, with the smooth valence density summed in the whole density's basins, so they can differ from all-electron ones. The warm-ups start from neutral atoms' density, which in a charged cell draws a harmless warning from VASP's mixer (BRMIX).", "definitions": "A positive shift is to a higher binding energy. It's that between two peaks of one sample, with one Fermi level, in the limit of few defects. A defect that moves the Fermi level also moves all the peaks together, which isn't counted. A charged defect's own potential is counted, with no screening by free carriers or by a nearby defect of the other sign. The initial-state part is from the Kohn–Sham core level in the ground state, and the screening part is the rest, which is negative where the electrons screen the hole better than at the reference. The final state is the one that an SCF with a closed shell reached, and there are no satellites, widths or intensities. Few atoms lie beside a dilute defect, so a shift doesn't show that its peak could be seen. A small v is a vacancy.", "lab_check": "This method missed its lab check, whose mark was a mean miss of 25%. On 36 shifts of a host's atom with one or two known bonds changed, r²SCAN's mean miss was 0.63 eV, or 56% of the measured shifts' mean size (59% in HSE06 and 52% in PBEsol). Of the 34 that were measured at 0.3 eV or more, it gave 33 the right sign and 1 almost no shift, but it gave the smaller shift of Si–H in silicon the wrong sign. All are lines of O, C, Si, Ge or As, so no metal's line was checked, and none was measured at a lone defect in a bulk crystal. They are of the same bond at a surface, at an interface or in a film, where its strain, screening and charge differ. Our shift was too large in 13 of the 14 where our defect was charged (mostly O–H), and too small in 15 of the 22 where it was neutral. On 6 shifts between two forms of a guest, mostly in heavily doped or implanted samples, r²SCAN's mean miss was 2.55 eV (89%), with every sign right. Most of that miss is from two shifts in SiO₂ between forms of opposite charge, which it made about 2.5 times too large.", "known_error": "In our tests in r²SCAN, a cell about twice as large moved 35 shifts at 16 charged defects by a mean 0.02 eV (1.5% of their mean size) and at most 0.08, and 12 shifts at 6 neutral ones by a mean 0.04 eV (6%) and at most 0.15, at a deep defect in silicon. A cutoff of 600 eV with harder PAW files for the light elements moved 20 shifts by a mean 0.01 eV (0.7%). Like atoms' core levels in the perfect cells differ by up to 0.04 eV, and mostly by under 0.01, so a shift of under 0.1 eV means little. Searching 61 defects again, with three times the random moves, found a lower state at 7 of their 183 stable charges (4%).", "notes": ["In r²SCAN 1.25 electrons lie in Bader basins with no nucleus, in the vacancy or in bonds, and no atom's charge counts them.", "In our test on one pair of gas molecules, the frozen core of this PAW file for Mg made the Mg 2p shift 13% larger than all-electron ΔSCF's in PySCF."], "lines": [{"line": "Mg 2p", "atom": "Mg2", "which": "the Mg whose bonds the defect changes most, or one of several such, which is on or near a site of its own, 2.1 Å from the nearest part of the defect", "neighbours_in_r²SCAN": "5 O at 2.09 to 2.11 Å", "Bader_charge_in_r²SCAN_e": 1.63, "against": "the line of Mg in the perfect crystal", "shift_eV": {"r²SCAN": -0.38, "HSE06": -0.35, "PBEsol": -0.31}, "agreement_between_methods": "The three methods agree on the sign. They span 0.07 eV, or 20% of their mean size.", "parts_in_r²SCAN_eV": {"initial_state": 0.01, "screening": -0.39}, "alignment_and_images_included_in_r²SCAN_eV": -0.04, "reference_sites_in_r²SCAN": [{"neighbours": "6 O at 2.10 Å", "Bader_charge_e": 1.67}]}, {"line": "O 1s", "atom": "O14", "which": "of the O at and around the defect, the one with the largest initial-state shift, which is on or near a site of its own, 3.0 Å from the nearest part of the defect", "neighbours_in_r²SCAN": "6 Mg at 2.10 to 2.11 Å", "Bader_charge_in_r²SCAN_e": -1.68, "against": "the line of O in the perfect crystal", "shift_eV": {"r²SCAN": -0.12, "HSE06": -0.11, "PBEsol": -0.1}, "agreement_between_methods": "The three methods don't settle the sign, as at least one is within 0.1 eV of zero. They span 0.02 eV, or 18% of their mean size.", "parts_in_r²SCAN_eV": {"initial_state": 0.02, "screening": -0.14}, "alignment_and_images_included_in_r²SCAN_eV": -0.04, "reference_sites_in_r²SCAN": [{"neighbours": "6 Mg at 2.10 Å", "Bader_charge_e": -1.67}]}], "structure_in_r²SCAN": {"shape": "A 6-fold site of O is empty.", "largest_force_eV_per_Å": 0.02, "triplet_above_the_closed_shell_at_this_structure_and_k_point_eV": 3.35, "nearest_and_most_shifted_atoms": {"columns": "atom, x, y and z (Å from the defect's middle), Bader charge (e), and initial-state shift (eV; Mg 2p and O 1s) from its own site in the perfect crystal, or for one of the defect's own atoms from its reference", "rows": ["Mg1 0.001 0.000 -2.117 +1.63 +0.01", "Mg2 0.001 -2.118 -0.001 +1.63 +0.01", "Mg3 -2.119 -0.001 -0.001 +1.63 +0.01", "Mg4 2.119 -0.001 -0.001 +1.63 +0.01", "Mg5 0.000 0.001 2.119 +1.63 +0.01", "Mg6 -0.001 2.120 0.000 +1.63 +0.01", "O7 -2.107 2.108 0.000 -1.68 +0.02", "O8 2.108 -0.002 2.109 -1.68 +0.02", "O9 0.001 2.108 -2.108 -1.68 +0.02", "O10 2.109 0.000 -2.107 -1.68 +0.02", "O11 -2.110 0.000 2.108 -1.68 +0.02", "O12 -2.109 0.000 -2.109 -1.68 +0.02", "O13 0.000 2.108 2.110 -1.68 +0.02", "O14 2.109 -2.109 0.000 -1.68 +0.02", "O15 2.110 2.109 0.000 -1.68 +0.02", "O16 -0.001 -2.110 2.109 -1.68 +0.02", "O17 0.000 -2.109 -2.110 -1.68 +0.02", "O18 -2.109 -2.110 0.000 -1.68 +0.02"]}, "primitive_cell_Å": ["2.1019 -2.1019 0.0000", "-2.1019 0.0000 -2.1019", "2.1019 2.1019 0.0000"], "supercell_matrix": [[1, 4, 5], [-1, -2, 3], [3, -2, -1]], "nearest_image_Å": 12.6}, "run_times": ["r²SCAN relaxation in VASP, with core levels and a triplet's single point (159 atoms): 284 s on 16 vCPUs (Intel Xeon).", "r²SCAN relaxation of the perfect cell in VASP, with core levels and Bader charges (160 atoms): 262 s on 16 vCPUs (AMD EPYC).", "r²SCAN single point in VASP, and its Bader charges in critic2, 2 runs (159 to 160 atoms): 211 to 300 s each on 16 vCPUs (AMD EPYC).", "r²SCAN single points without a core hole and with each, in VASP, from a semilocal warm-up, 3 runs (159 to 160 atoms): 244 to 556 s each on 16 vCPUs (AMD EPYC).", "HSE06 single point without a core hole, in VASP, from a semilocal warm-up, 2 runs (159 to 160 atoms): 432 to 462 s each on 16 vCPUs (AMD EPYC).", "HSE06 single point with a core hole, in VASP, from a semilocal warm-up, 4 runs (159 to 160 atoms): 526 to 730 s each on 16 vCPUs (AMD EPYC).", "PBEsol single points without a core hole and with each, in VASP, from a semilocal warm-up, 3 runs (159 to 160 atoms): 115 to 170 s each on 16 vCPUs (AMD EPYC).", "PBEsol single point without a core hole, in VASP, from a semilocal warm-up (160 atoms): 59 s on 16 vCPUs (AMD EPYC)."]}